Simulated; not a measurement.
{"formula": "K2NaO(NO2)", "space_group": "I4cm", "property": "refractive index and optical absorption", "method": {"name": "r²SCAN by independent particles, moved to HSE06's gap, without excitons, local fields, phonons or spin–orbit coupling", "program": "dft", "known_error": "In our tests on 54 crystals with direct gaps over 1.2 eV, it missed the refractive index measured below the gap by 3% on average, while Abbe numbers were about a quarter too high, and absorption near the edge was often only half the measured."}, "notes": ["The onsets share the error of HSE06's gap. In our tests on 150 semiconductors to which it gave 1 to 4 eV, HSE06 missed the measured gap by 0.3 eV on average, and was up to about 1 eV too narrow in ionic ones.", "Coordinates of k are in the reciprocal axes of the conventional cell."], "caution": "Some of these results are doubtful; see the notes after them.", "structure": {"cell": {"a": 7.344, "c": 9.006}, "sites": [["K", "8c", 0.1991, 0.6991, 0], ["Na", "4a", 0, 0, 0.2388], ["N", "4b", 0.5, 0, 0.2792], ["O", "4a", 0, 0, 0.4875], ["O", "8c", 0.1027, 0.6027, 0.704]], "relaxed_in": "r²SCAN", "starting_structure": "a calculated one, made by putting other elements into a structure from the Materials Project or the Crystallography Open Database and relaxing it with the learned potential PET-OMat"}, "values": {"refractive_index_at_long_wavelengths": 1.77, "electronic_permittivity": 3.12, "refractive_index_at_589_nm": 1.65, "refractive_index_at_589_nm_by_polarisation": {"across c": 1.53, "along c": 1.91}, "birefringence_at_long_wavelengths": 0.13, "birefringence_at_589_nm": 0.376, "abbe_number": null, "onset_of_direct_absorption_at_1_per_μm_eV": 1.89, "onset_above_band_gap_eV": 0.04, "onset_of_direct_absorption_at_10_per_μm_eV": 1.89, "direct_absorption_at_589_nm_per_μm": 13, "efficiency_of_an_ideal_solar_cell_0.5_μm_thick_by_direct_absorption_percent": 20.9}, "ground_state": {"method": "r²SCAN", "program": "dft", "energy_above_hull_meV_per_atom": 55, "magnetic_order": "none"}, "notes_on_the_results": {"notes": ["Every transition is moved up by 1.13 eV, which makes the least direct gap 1.89 eV, as in HSE06. The band gap in HSE06 is 1.85 eV, and without phonons nothing is absorbed between the two.", "The transition across r²SCAN's least direct gap, at the zone-boundary point k = (0.5, 0.5, 0), is weak: its Kane energy 2|p|²/m is 0.05 eV, as a mean over polarisations (0.07 across c and 0.00 along c). Several states lie at each end, and the Kane energy is summed over those at one end. No transition at that point up to 3.0 eV higher has a mean Kane energy of 1 eV. But absorption is strong just above that gap, so the transition across the least direct gap doesn't describe the edge.", "Up to 9 eV, the mean ε₂, smoothed by 0.1 eV, has 5 peaks, of which the lowest in energy and the most prominent are 3.4 at 2.0 eV, 3.1 at 2.4 eV, 6.0 at 6.5 eV and 1.5 at 8.3 eV.", "Light of 589 nm lies above the direct gap, so the index there is the real part of a complex one, which we haven't tested and which can change fast with the wavelength. The mean index doesn't rise from 656 nm to 486, where it is 3.15 and 1.03, so it has no Abbe number.", "Sunlight (AM1.5G) offers 18.3 mA/cm² above the band gap of 1.85 eV, of which a film 500 nm thick on a mirror, with no reflection at its front, absorbs 14.7. With only the radiative loss of a perfect absorber with that gap, a film's efficiency would be 20.9%. That is as uncertain as the absorption near the edge.", "The shift exceeds the gap that it corrects, so the strength of the absorption near the edge is uncertain. Local fields, which are strong in a molecule or a molecular ion, would lower the index most along its bonds, and can halve the birefringence.", "The remaining notes are on the crystal's structure and ground state.", "At its size, the gap in r²SCAN is typically 20 to 40% too narrow, by our tests, and can be under half the real one."]}, "run_times": {"this_property": ["HSE06 single point with band energies (14 atoms, 75 k-points, bands at 4 k-points): 39 s on 16 vCPUs (Intel Xeon).", "r²SCAN single point with independent-particle optics (14 atoms, 5×5×5 k-mesh, 99 bands, k·p interpolation between the k-points): 64 s on 4 vCPUs (Intel Xeon).", "r²SCAN single point with independent-particle optics (14 atoms, 5×5×5 k-mesh, 1 k-point for the optics, 20 empty bands): 38 s on 4 vCPUs (Intel Xeon).", "Together these used 17 vCPU-minutes."]}}